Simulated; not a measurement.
{"defect": "a dangling bond on Ge, backed by three Ge", "passivant": "OH", "place": "0.3 Å into the Ge from interface 1, the upper (001) face of Ge under Al₂O₃", "stack": "Al₂O₃ on Ge(001)", "series": ["one dangling bond's passivants (at H104, a dangling bond on Ge, backed by three Ge) in a stack of Al₂O₃ on Ge(001), by the passivant", "OH on the dangling bonds in a stack of Al₂O₃ on Ge(001)"], "model": "The clean cell has 242 atoms and is 11.4 × 11.4 Å in the plane. It repeats 17 Å of Ge and 13 Å of amorphous Al₂O₃, with no vacuum. The cell is a periodic stack of 17 Å of Ge(001), at its own r²SCAN lattice in the plane, and 13 Å of amorphous Al₂O₃, of about 3.1 g/cm³. The channel's two faces have 25 Ge–O and 4 Ge–H bonds, and 2 Ge–Ge between their own atoms. The film has just enough oxygen to close every shell. The learned potentials NEP89 and PET-MAD melted the film and cooled it over about 140 ps, with restraints that kept the faces' chosen bonds, the layers and a small dipole, and kept it from crystallising. It was chosen from several such quenches for a clean gap and a weak field in the channel, in r²SCAN. r²SCAN made and undid 12 defects in it, to let it settle, and relaxed its atoms and its period. A real interface has many local structures, and this is only one model. ", "method": "Plane-wave PAW DFT in our DFT code, with waves that fade out about a cutoff of 510 eV and end at 561, the one k-point (¼, ¼, ¼) and 0.01 eV of Gaussian smearing. The meta-GGA r²SCAN and the screened hybrid HSE06 each relaxed all the atoms, at a fixed lattice. The learned potential PET-MAD, which knows no charge, relaxed 31 starts of the bare defect and 111 with the passivant, and proposed their forms. Rough neutral single points, and then the relaxed states' orbitals, suggested which charges could be stable with the Fermi level between about -1.6 and 2.5 eV on HSE06's scale below. No charge past ±4 was tried, nor past ±2 in a cell that differs from the clean one only by an O atom or an added H. r²SCAN relaxed the likeliest forms, and any that were built by rule, with the charge +1, 0 or −1 when bare and 0 with the passivant. In each charge that the passivated one held, it also relaxed any new form among the lowest two that another learned potential found from those forms and 32 or more distortions. For the passivated defect that search had two rounds, whose starts and forms are counted together, repeats included. The second had more and other distortions, and handed up to twice as many forms to r²SCAN. HSE06 relaxed the lowest of them, and further starts. Each charge's lowest state was then solved again with a free spin and a search for lower electronic states. A charge counts only if it stays at the defect, and its periodic images are removed by this study's own solution of Komsa and Pasquarello's model for layered dielectrics. The single points are only of the charges that HSE06 holds. So small a cell can't show a shallow level. A layer's band edges are calculated apart, in the same functional on a k-mesh, and lined up by the potential at its inner atoms. They are the bulk material's, and lack a thin layer's confinement, though a monolayer's are those of the lone sheet. A crystal's have r²SCAN's shift from spin–orbit coupling, which nothing else has, and a glass's lie in the tails of its bands. No energy has vibrations or temperature.", "known_errors": "Against 10 measured activation energies of H₂'s reaction with dangling bonds and of the H's loss, with zero-point terms, HSE06 was 0.35 eV off on average (16% of their size). That missed our marks, but beat predicting no change between like cases. The others' mean misses were: HISS 0.36 eV (17%), r²SCAN 0.39 eV (18%). At the Si and Ge of a channel, its barriers counted from H₂ in the gas were on average 0.33 eV too low (21%), and its energies to free an H atom 0.48 eV too high (18%). Some of the measured barriers count from H₂ dissolved in the oxide, which could move that first error by 0.1 eV (6%) either way. Those are all in Si, SiGe, SiC or SiO₂, and no other material's, passivant's or step's energy was checked. r²SCAN's anharmonic X–H stretches were on average 2.6% from 12 measured ones, some of them on free surfaces. That failed our check, as it did no better between like cases than predicting no change. Against 10 measured levels of dangling bonds at Si and SiC under SiO₂, HSE06 was 0.58 eV off on average (28% of the gap). That failed our check, as it did no better between like cases than predicting no change. On Si its +1/0 levels were on average 0.31 eV too low (28%), and its 0/−1 levels 0.13 eV too high (12%). On SiC those of a C adatom over a second-layer C, which may not be the measured centre, were 2.01 eV too high (62%). Against 46 measured levels of main-group defects in bulk crystals, placed in the middle of such stacks' channels, HSE06 gave a value for 43, and was 0.13 eV off on average (7% of the gap). That missed our marks, but beat predicting no change between like cases. Against 24 measured levels of transition metals placed likewise, HSE06 was 0.18 eV off on average (13% of the gap). That passed our check. Against 9 measured levels in insulators, which are less surely assigned, HSE06 gave a value for 7, and was 0.54 eV off on average (8% of the insulator's calculated gap), mostly too low. That missed our marks, but beat predicting no change between like cases. Against 36 measured valence offsets at insulators, HSE06 was 0.73 eV off on average (36% of their size), mostly too low. That missed our marks, but beat predicting no change between like cases. HSE06's isotropic hyperfine couplings were a median of 22% from 9 measured ones. That missed our marks, but beat predicting no change between like cases. This stack's HSE06 barrier for holes from Ge into amorphous Al₂O₃, as a mean over its interfaces, is 0.90 eV (28%) under one laboratory's measurement. A 4×4 k-mesh moved r²SCAN's formation energies of seven defects by up to 0.03 eV (about 1%) in a stack on Si that is 12 Å wide, and a Si vacancy's by 0.18 eV (about 5%) in one of 11 Å. The search for forms had one round unless the method says two, and it can miss a lower one, above all in a glass. After one round, a harder search put some charge over 0.1 eV lower in r²SCAN in 18 of 70 random defects, by 0.55 eV on average (19% of those formation energies) and up to 1.3. After two, a third round did so in 8 of 50 others, by 0.47 eV on average (23% of those formation energies) and up to 1.0. A state with fewer than two unpaired electrons had our DFT code's light search for lower electronic states, and its standard one lowered none of 180 such states. In 139 defects, VASP's r²SCAN levels on the same structures differed by 0.02 eV on average (0.8% of the first layer's HSE06 gap). In 73 cases drawn at random, a wider search from another seed found a passivated form over 0.1 eV lower in r²SCAN for 21, by up to 3.44 eV (74% of its binding energy). In 69 cases, VASP's r²SCAN binding energy on the same structures differed by 0.03 eV on average (0.5%).", "notes": ["The stack was built round an H atom at this site, so a larger passivant may have less room than one that was there as the insulator grew.", "In each charge the search preferred forms in which the passivant stays as a cap on that atom. One with other bonds can be lower.", "In HSE06 the passivant isn't only a cap, as it also bonds to other atoms: in charge 0, Al169. Such a charge's energies aren't those of one bond.", "Bare: At a level outside the gap of Ge, one of the two charges would in time give its carrier to those bands. It stays at the defect here, since this thin cell's gap is wider or its own atoms hold it.", "With the passivant: No other charge was run, as no form had an orbital at the defect that could take one in that range. This cell can't show a shallow level.", "With the passivant: The defect may have further levels in its own layer's wider gap, since a charge whose orbital lies in the bands of Ge can't be kept on it here."], "conventions": "Edges, levels and orbitals count from each functional's own valence edge of Ge, where that layer comes nearest to the bare defect. A built-in field makes that edge vary with depth, which moves any energy that changes the charge. A binding energy is what it takes to remove the passivant, and a reaction energy is negative where passivation gives energy off. An energy at an edge or at mid-gap has the Fermi level there in Ge, and each defect in its lowest held charge. Atoms keep their numbers in the clean stack, added ones follow those, and z runs across the layers. Each near atom is at its periodic image nearest the defect, so a bond may cross the cell's edge. An IAO charge is an atom's charge in our DFT code's intrinsic atomic orbitals.", "band_edges_eV": {"HSE06": {"Ge": {"valence": 0.0, "conduction": 0.67}, "amorphous Al₂O₃": {"valence": -2.28, "conduction": 3.16}}, "HISS": {"Ge": {"valence": 0.0, "conduction": 0.93}, "amorphous Al₂O₃": {"valence": -2.7, "conduction": 3.81}}, "TASK": {"Ge": {"valence": 0.0, "conduction": 0.73}, "amorphous Al₂O₃": {"valence": -1.81, "conduction": 4.3}}, "r²SCAN": {"Ge": {"valence": 0.0, "conduction": 0.26}, "amorphous Al₂O₃": {"valence": -1.65, "conduction": 2.72}}, "G₀W₀ from HSE06, in the bulk crystal, on HSE06's scale, with no like correction to the defect's levels": {"known_error": "G₀W₀'s edges aren't shown to be better than the hybrids'.", "Ge": {"valence": -0.51, "conduction": 0.27}}}, "binding_energy_eV": {"against a free OH radical": {"at mid-gap": {"HISS": 2.53}, "at the conduction edge": {"HSE06": 2.98, "HISS": 3.0}}}, "reaction_energy_at_mid-gap_eV": {"exchanging atoms with O₂ molecules and H₂ molecules": {"HISS": -2.3}, "from H₂O, giving off 1/2 H₂": {"HISS": 0.45}}, "effect on the gap of Ge": {"bare, it has the charge +1 across the gap, as a fixed charge or an ionised donor; with the passivant, it is neutral across the gap": ["HSE06", "HISS", "r²SCAN"]}, "lowest_held_charges_as_the_Fermi_level_rises_through_that_gap": {"bare": {"HSE06": ["+1"], "HISS": ["+1"], "TASK": ["+1", "−1"], "r²SCAN": ["+1"]}, "passivated": {"HSE06": ["0"], "HISS": ["0"], "r²SCAN": ["0"]}}, "charge_transition_levels_eV": {"passivated": "No deep level was found."}, "agreement_of_the_functionals": {"spread_of_the_binding_energy_at_mid-gap": "0.41 eV, or 16% of HSE06's binding energy", "all_give_the_reaction_with_the_elements_one_sign": true, "all_give_one_effect_on_the_gap": true}, "bare_at_mid-gap_in_HSE06": [{"charge": "+1", "net_spin_moment_mu_B": 0, "atoms": [{"atom": "Ge93", "bonds_angstrom": {"O189": 1.844, "Ge82": 2.493, "Ge94": 2.543, "Ge87": 2.55}, "bond_angles_degrees": [93.8, 97.9, 104.2, 108.6, 120.9, 129.8], "iao_charge": 0.55, "iao_charge_in_the_clean_stack": 0.1}, {"atom": "Ge94", "bonds_angstrom": {"O105": 1.789, "Ge86": 2.43, "Ge85": 2.482, "Ge93": 2.543}, "bond_angles_degrees": [98.0, 104.8, 109.7, 111.0, 111.7, 120.2], "iao_charge": 0.52, "iao_charge_in_the_clean_stack": 0.72}, {"atom": "O131", "bonds_angstrom": {"Al209": 1.716, "Al153": 1.773}, "bond_angles_degrees": [114.1], "iao_charge": -0.98, "iao_charge_in_the_clean_stack": -0.91}, {"atom": "Al123", "bonds_angstrom": {"O119": 1.741, "O163": 1.798, "O140": 1.803, "O125": 1.814}, "bond_angles_degrees": [95.9, 101.3, 105.8, 112.0, 114.5, 126.7], "iao_charge": 1.35, "iao_charge_in_the_clean_stack": 1.33}, {"atom": "O220", "bonds_angstrom": {"Al154": 1.806, "Al147": 1.94, "Al229": 1.958}, "bond_angles_degrees": [90.0, 130.7, 137.7], "iao_charge": -0.89, "iao_charge_in_the_clean_stack": -0.89}, {"atom": "Al160", "bonds_angstrom": {"O194": 1.717, "O107": 1.735, "O200": 1.771, "O130": 1.804}, "bond_angles_degrees": [92.6, 104.8, 108.4, 109.5, 112.0, 124.5], "iao_charge": 1.35, "iao_charge_in_the_clean_stack": 1.32}, {"atom": "O234", "bonds_angstrom": {"Al169": 1.782, "Al156": 1.867, "Al147": 1.977}, "bond_angles_degrees": [89.0, 90.6, 130.7], "iao_charge": -0.94, "iao_charge_in_the_clean_stack": -0.94}, {"atom": "O167", "bonds_angstrom": {"Al235": 1.722, "Al199": 1.81}, "bond_angles_degrees": [131.3], "iao_charge": -0.91, "iao_charge_in_the_clean_stack": -0.89}], "new_bonds_angstrom": {"Ge93–O189": 1.84, "Al120–O207": 1.86, "Al147–O234": 1.98, "O220–Al229": 1.96}, "broken_bonds_angstrom": {"Ge94–O131": 2.83, "Al123–O220": 2.89, "Al160–O234": 2.67, "O167–Al229": 2.29, "O207–Al209": 2.74}, "largest_move_of_a_host_atom_angstrom": {"within 5 Å": 1.21, "beyond": 0.42}, "included_correction_for_periodic_images_eV": 0.05}], "passivated_in_HSE06": [{"charge": "0", "net_spin_moment_mu_B": 0, "atoms": [{"atom": "O243", "bonds_angstrom": {"H244": 0.962, "Ge93": 1.961, "Al169": 1.978}, "bond_angles_degrees": [106.5, 107.2, 123.4], "iao_charge": -0.75}, {"atom": "H244", "bonds_angstrom": {"O243": 0.962}, "iao_charge": 0.38}, {"atom": "Ge93", "bonds_angstrom": {"O189": 1.884, "O243": 1.961, "Ge82": 2.498, "Ge87": 2.561, "Ge94": 2.751}, "iao_charge": 0.74, "iao_charge_in_the_clean_stack": 0.1}, {"atom": "Ge94", "bonds_angstrom": {"O105": 1.811, "Ge86": 2.446, "Ge85": 2.511, "Ge93": 2.751}, "bond_angles_degrees": [102.5, 105.3, 108.0, 109.0, 115.5, 117.0], "iao_charge": 0.45, "iao_charge_in_the_clean_stack": 0.72}, {"atom": "O131", "bonds_angstrom": {"Al209": 1.711, "Al153": 1.768}, "bond_angles_degrees": [113.9], "iao_charge": -0.98, "iao_charge_in_the_clean_stack": -0.91}, {"atom": "Al123", "bonds_angstrom": {"O119": 1.725, "O140": 1.808, "O163": 1.812, "O125": 1.82}, "bond_angles_degrees": [95.2, 100.0, 105.8, 112.1, 112.5, 130.1], "iao_charge": 1.35, "iao_charge_in_the_clean_stack": 1.33}, {"atom": "O220", "bonds_angstrom": {"Al154": 1.76, "Al147": 1.77, "Al229": 2.21}, "bond_angles_degrees": [85.3, 132.3, 138.8], "iao_charge": -0.91, "iao_charge_in_the_clean_stack": -0.89}, {"atom": "O207", "bonds_angstrom": {"Al222": 1.76, "Al153": 1.795, "Al120": 1.867}, "bond_angles_degrees": [100.6, 100.9, 147.2], "iao_charge": -0.92, "iao_charge_in_the_clean_stack": -0.94}], "new_bonds_angstrom": {"Ge93–O189": 1.88, "Ge93–O243": 1.96, "Al120–O207": 1.87, "Al169–O243": 1.98, "O243–H244": 0.96}, "broken_bonds_angstrom": {"Ge94–O131": 2.77, "Al123–O220": 2.89, "O207–Al209": 2.76}, "largest_move_of_a_host_atom_angstrom": {"within 5 Å": 1.04, "beyond": 0.41}, "included_correction_for_periodic_images_eV": 0.0, "near_atoms_angstrom": {"O243": [-0.27, -0.58, 0.08], "H244": [-0.98, 0.02, 0.34], "Ge93": [1.25, 0.56, -0.42], "O189": [1.37, 0.96, 1.42], "Al169": [-0.17, -1.99, 1.46], "Ge82": [-0.29, 1.6, -2.09], "O234": [1.6, -2.1, 1.13], "O208": [-0.49, -0.75, 2.76], "Al147": [1.18, -0.04, 2.92], "Ge87": [2.23, -1.14, -2.06], "O103": [-1.47, -2.83, 0.69], "O131": [1.15, 3.38, 0.57], "Ge90": [-2.02, 2.88, -0.97], "O97": [-3.24, 1.92, 0.09], "Al153": [2.16, 2.61, 1.79], "Ge92": [-2.22, -3.12, -0.8], "Ge83": [-3.25, -1.22, -2.01], "O101": [-1.6, 3.71, 0.56], "Ge94": [3.34, 2.32, -0.75], "Ge89": [-4.35, 0.41, -0.41], "Al209": [-0.04, 4.43, 1.22], "O105": [3.84, 2.67, 0.95], "O220": [1.27, 0.65, 4.55], "O207": [1.84, 3.77, 3.12], "Ge85": [2.53, 4.3, -2.07], "Al229": [3.46, 0.43, 4.33], "Ge86": [5.3, 1.5, -1.96], "Al154": [0.08, 0.8, 5.84], "O119": [1.36, -2.84, 5.2], "Al222": [0.65, 4.5, 4.19], "Al120": [3.14, 3.26, 4.36], "O163": [0.3, -0.8, 6.63], "Al123": [1.89, -1.59, 6.27], "O140": [3.46, -0.86, 5.74], "O125": [2.17, -2.2, 7.96]}}], "hydrogen's_vibrations_in_r²SCAN": {"charge": "0", "stretches_with_only_that_bond's_atoms_moving_per_cm": [{"bond": "O243–H244", "length_angstrom": 0.966, "with_H": {"harmonic": 3742, "anharmonic_fundamental": 3569}, "with_D": {"harmonic": 2724, "anharmonic_fundamental": 2632}}]}, "higher_forms_with_the_passivant": {"charge 0": {"r²SCAN": [{"eV_higher": 0.07, "net_spin_moment_mu_B": 0, "new_bonds_angstrom": {"Ge93–O189": 1.88, "Ge93–O243": 1.94, "Al120–O207": 1.87, "Al169–O243": 1.97, "O243–H244": 0.96}, "broken_bonds_angstrom": {"Ge94–O131": 2.78, "Al123–O220": 2.89, "O207–Al209": 2.77}}]}}, "run_times": ["r²SCAN relaxation in our DFT code, 17 runs (241 to 243 atoms): 102 to 1,086 s each on 16 vCPUs (AMD EPYC, Intel Xeon, Intel Xeon 6975P-C).", "search of the defect's forms with the learned potential PET-MAD, 3 runs (241 to 243 atoms): 457 to 950 s each on 16 vCPUs (Intel Xeon).", "r²SCAN single point with a search for lower states in our DFT code, 4 runs (241 to 243 atoms): 150 to 406 s each on 16 vCPUs (AMD EPYC, Intel Xeon).", "r²SCAN rough single points on the proposed forms in our DFT code, 6 runs (241 to 243 atoms): 56 to 162 s each on 16 vCPUs (AMD EPYC, Intel Xeon).", "HSE06 relaxation in our DFT code, 2 runs (242 to 243 atoms): 231 to 390 s each on 32 vCPUs (AMD EPYC).", "HSE06 single point with a search for lower states in our DFT code, 3 runs (241 to 242 atoms): 45 to 51 s each on one H100.", "HSE06 relaxation in our DFT code, 5 runs (241 atoms): 16 to 53 s each on one H200.", "HISS single point with a search for lower states in our DFT code, 2 runs (241 atoms): 60 to 61 s each on one H100.", "HISS single point with a search for lower states in our DFT code (242 atoms): 83 s on one H200.", "TASK single point with a search for lower states in our DFT code, 3 runs (241 to 242 atoms): 160 to 723 s each on 16 vCPUs (AMD EPYC, Intel Xeon).", "relaxations with a learned potential, and not DFT, 2 runs (243 atoms): 9 to 17 s each on one shared H100.", "HSE06 single point with a search for lower states in our DFT code (243 atoms): 933 s on 32 vCPUs (AMD EPYC).", "HISS single point with a search for lower states in our DFT code (243 atoms): 1,210 s on 32 vCPUs (Intel Xeon).", "r²SCAN displacements of hydrogen in our DFT code (243 atoms): 579 s on 16 vCPUs (Intel Xeon 6975P-C)."]}